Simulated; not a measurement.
{"formula": "ZrTi4N2", "space_group": "R-3m", "property": "magnetic ground state among collinear orders", "method": {"name": "r²SCAN", "program": "dft", "known_error": "On metals with no moment on V to Ni or in an f shell in our tests, it told rightly whether a magnet has a net moment or is an antiferromagnet in 4 of 7, gave moments to 7 of 18 that have no magnetic order, and made weak magnets' moments several times too large. Its competing phases and elements may have used one too. Put on one zero, their energies agreed within 0.13 meV per atom in nine of ten, but about one magnetic run in fifty ended in another state."}, "notes": ["The moments are spins alone, and a site's is that within a sphere whose radius is about 0.4 of its atom's shortest bond.", "A label such as Ti1 counts that element's sites, in the structure's order."], "caution": "Some of these results are doubtful; see the notes after them.", "values": {"magnetic_order": "antiferromagnetic", "kind_of_order_is_decided_in_this_method": false, "net_moment_μB_per_formula_unit": 0.0, "site_moments_μB": {"Ti1": [0.24, -0.24]}, "list_of_orders": [{"order": "parallel spins", "energy_meV_per_magnetic_atom": 0}, {"order": "the ground state's order (spins opposed in all of the Ti1–Ti1 pairs at 9.98 Å)", "energy_meV_per_magnetic_atom": 0.5}, {"order": "no moments", "energy_meV_per_magnetic_atom": 7.0}]}, "structure": {"cell": {"a": 3.007, "c": 37.356}, "sites": [["Zr", "3a", 0, 0, 0], ["Ti", "6c", 0, 0, 0.1334], ["Ti", "6c", 0, 0, 0.4053], ["N", "6c", 0, 0, 0.2312]], "relaxed_in": "r²SCAN", "starting_structure": "a calculated one from the Alexandria database"}, "ground_state": {"method": "r²SCAN", "program": "dft", "energy_above_hull_meV_per_atom": 102}, "notes_on_the_results": {"notes": ["By their coarse meshes of k-points, the list's energies can be several meV off.", "The magnetic order is undecided, since the lowest states are too close to rank with confidence. One of them has a net moment of 0.7 μB per formula unit, and the values are for another. Spins are parallel out to 9.52 Å, and opposed in 1/7 of the Ti1–Ti1 pairs at 9.98 Å and in half at 10.41 Å. The spins form (001) layers 2.5 to 10.0 Å apart, two up and two down. DFT often gives a metal weak moments that the real one lacks, so this one's may not be real.", "This is the lowest state found from nine collinear starts. The list's distances and energies, per magnetic atom, are from rougher runs with fewer k-points, on the structure relaxed from parallel spins. With the two compared states relaxed and with the full k-points, this state lies 0.3 meV per magnetic atom below parallel spins. The atoms that count as magnetic here are half of the Ti."]}}